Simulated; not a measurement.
{"title": "A matched pair for the selective deposition of Mo: MoF₆, with no inhibitor, on Mo(110) and on AlN", "precursor": "MoF₆ [molybdenum hexafluoride]", "co-reactant": "H₂ [hydrogen]", "series": ["Selective deposition: each precursor, with no inhibitor, on two surfaces. The first is bare Mo(110), and the second is AlN(0001), with NH₂ on three in four of the top Al atoms and NH₃ on the rest", "Selective deposition: MoF₆ [molybdenum hexafluoride], with no inhibitor, on two surfaces. The first is bare Mo(110), and the second is each member in turn"], "method": "Plane-wave PAW DFT, on periodic slabs. Learned potentials quenched any glass and proposed the poses and paths, and r²SCAN+rVV10 refined the lowest, so it gives the structures, bond lengths and charges. The other functionals' energies are single points on those structures, with hybrids only where the slab has a gap. A lower pose or path may exist, and only a few sorts of first reaction were searched.", "known_errors": "Such calculations failed our test of whether they predict a measured selectivity. A kinetic rule, which we fixed beforehand, turned their energies into a call of growth on one surface, on the other, or with no selectivity. It was right for 22 of 50 published cases (44%), where always saying “no selectivity” is right for 25. Of the 25 selective cases it got 6 and had 3 backwards, and it called 9 of the other 25 selective. Where all the functionals agreed it was right for 19 of 38. On 24 further cases it got 11, as does that same guess. This tests the slabs, the energies and that rule together, and says nothing of any one energy's accuracy. The simpler comparisons of rates that are given here weren't tested themselves, and neither they nor the methods' agreement should be read as a forecast of whether or where a film grows. Each surface is one small, ideal patch, which is taken to stay as it is. A rate is that of the most reactive site that was found, however scarce, so a face with few such sites can seem as reactive as one with many. Steps, grain boundaries, dirt, later reactions, the precursor's decomposition in the gas and the growth of nuclei are left out, so a ratio of first steps' rates isn't a film's selectivity. This method's transition states missed our check against measurements: r²SCAN+rVV10 put 18 of 19, mostly of small molecules on silicon and metals, lower against the gas than experiments do, and was off by 0.38 eV on average (76% of their mean size, or 3.7 decades in a rate at 250 °C), and rev-vdW-DF2 by 0.30 eV (59%). A second check judged r²SCAN+rVV10's mean errors by pass marks that we fixed beforehand. Its measurements are mostly of small molecules, and its desorptions mostly of weakly bound ones, near 200 K. The 55 free-energy barriers to desorption from metals were 22% off, mostly too high, which passes, but is no better than guessing one value for all (rev-vdW-DF2 was 30% off, mostly too low, and misses). Without Au and Ag r²SCAN+rVV10's error is 32%, which would miss. The 31 on bare oxides and graphite were 18% off, which passes (rev-vdW-DF2 was 29% off, and misses). The 20 prefactors of desorption were 1.5 decades off, mostly too high, which only just passes, but is no better than guessing one value for all. The 16 free-energy barriers to a first reaction on metals were 26% off, mostly too low, which misses (rev-vdW-DF2 was 26% off, mostly too low, and misses). The 14 free-energy barriers to a layer's decomposition on metals were 51% off, mostly too high, which misses, and is no better than guessing one value for all (rev-vdW-DF2 was 50% off, and misses). The worst was four times too high, in a perfect layer that left its fragments no free site, and 3 more layers gave no value. The 10 chances that a precursor reacts at a collision were 4.2 decades off, too high in 8, which misses, and is no better than guessing one value for all (rev-vdW-DF2 was 4.0 decades off, too high in 8, and misses). About half of those references are our estimates from the dose that saturates a face, whereas the calculation is for its best site. The 12 chances that H₂ or CH₄ reacts at a collision with a metal were 1.6 decades off, too high in 12, which passes (rev-vdW-DF2 was 1.0 decades off, too high in 10, and passes). The 43 full layers' densities were 27% off, which misses. On metals the outcome was right for 42 of 43 molecules that react on heating, and 18 of 27 that leave whole, which misses. Another 5 of its slowest cases hadn't ended. No rate was checked for a precursor of Mo, Ru or Hf, on a native oxide, or for any precursor on a layer.", "definitions": "Energies are electronic ones, in eV, with no zero-point term. A binding energy, a top and a reaction energy count from the surface and the molecule apart, and are negative where they lie lower. A reaction's top is its highest saddle, or what stands in for one, and its products may lie higher still. Its barrier is that top above the whole molecule's bound state, as it's given. No barrier was searched between that state and the gas or a path's start, so the desorption barrier is taken as the binding's size. A reaction's values are those of the site where its path was followed, and its product may lie lower at another. A table of the fastest reaction's rates takes each method's own fastest at each temperature. Where an earlier saddle is given, though, it does lie between the gas and the bound state, and the top is the highest after it. A star marks what is bound to the surface, and ·H a molecule or ligand that has taken up a hydrogen.", "rates": {"about": "Rates are by transition-state theory, from each named method's energies on r²SCAN+rVV10's structures, with a value for each temperature. The spread is the range of the methods' logarithms. rev-vdW-DF2 and optB88-vdW are close kin, so their agreement shows little. Gases are ideal, with their translation, rigid rotation, symmetry number and spin. Calculated vibrations are r²SCAN+rVV10's harmonic ones, of the whole molecule and of the surface's light atoms that it engages. A small imaginary one counts as real, and any under 50 cm⁻¹ is raised to that. Estimated vibrations come from a rule of ours, which turns a gas's rigid motions into soft vibrations and is fitted to calculated ones, so their prefactors are only typical ones. On 919 calculated states, most of them outside that fit, it misses the free energy's thermal part by 12% on average (about 13-fold in a rate at 280 °C), and by far more with bulky ligands, so it's shifted to match a like calculated state where there is one. Every site is taken to cover 0.2 nm², to match the calculated one, to ignore its neighbours and to trap each molecule that strikes it while it's empty. Desorption follows from that by detailed balance. Where an earlier saddle lies between the gas and the bound molecule, desorption has to cross that too. “At once” marks a constant over kT/h, about 10¹³ s⁻¹, where this theory fails and no spread is given. A reaction's rate is how fast an unreacted site is converted for good, if that were its only reaction. A product can fall back until its by-product leaves, or until a further step uses it up, which is assumed to take a second. Only the time that a site spends unreacted is counted, so a rate can exceed that step's. A reaction with no barrier, whose product lies below the bound molecule, is taken straight from the gas, with no wait as that molecule, so its rate is an upper limit. An H atom that splits off an arriving molecule on a metal is assumed not to return. The rate includes the wait for a molecule, so it can't exceed the collisions, and methods that all reach that limit may still differ on the barrier. Tunnelling, other conformers and a weakly bound molecule's free gliding are left out, so the spread isn't the whole error. These are single steps on an ideal face, and not rates of growth.", "celsius": [250, 400, 550], "pressures_Pa": {"precursor": 10, "co-reactant": 100}}, "surfaces": {"Mo(110)": {"is": "bare Mo(110)", "work_function_eV": {"r²SCAN+rVV10": 4.74}}, "AlN": {"is": "AlN(0001), with NH₂ on three in four of the top Al atoms and NH₃ on the rest", "note": "The slab is undoped, so the field of the crystal's spontaneous polarisation isn't screened by carriers. Its lowest empty level lies at its back, which narrows its gap and can take an adsorbate's electron.", "slab's_band_edges_from_the_vacuum_eV": {"r²SCAN+rVV10": {"highest_filled": -5.23, "lowest_empty": -2.35}, "HSE06-D3(BJ)": {"highest_filled": -5.87, "lowest_empty": -2.41}}}}, "precursor_on_the_clean_surfaces": {"Mo(110)": {"cell": "1.12 nm², 64 atoms before the gas, 3×3 k-points and 570 eV", "whole_molecule": {"held_by": "4 bonds between its F and the face's Mo and 2 bonds between its Mo and the face's Mo", "shortest_distances_Å": {"its F to the face's Mo": 2.07, "its Mo to the face's Mo": 3.21}, "its_most_stretched_bond": "Mo–F, by 13%", "bader_charge_of_the_bound_molecule_e": -1.64, "binding_energy_eV": {"r²SCAN+rVV10": -3.39, "rev-vdW-DF2": -2.59, "optB88-vdW": -2.79, "spread": "0.80 eV (24%)"}, "vibrations": "calculated", "desorption": {"log10_prefactor_per_second_at_400_C": 15.7, "log10_rate_constant_per_second": {"r²SCAN+rVV10": [-15.9, -8.8, -4.3], "rev-vdW-DF2": [-8.1, -2.8, 0.6], "optB88-vdW": [-10.0, -4.3, -0.7], "spread": [7.8, 6.0, 4.9]}}}, "fastest_reaction_by_r²SCAN+rVV10_at_400_C": {"equation": "MoF₆ → MoF₄* + F* + F*", "doubts": ["Some of these results are doubtful; see the notes after them."], "sort": "a reaction in which its Mo–F bond parts", "bader_charge_of_the_gas's_atoms_at_its_end_e": -3.02, "reaction_energy_eV": {"r²SCAN+rVV10": -6.16, "rev-vdW-DF2": -5.26, "optB88-vdW": -5.4, "spread": "0.90 eV (15%)"}, "vibrations": "calculated", "notes_on_the_results": {"doubts": ["No barrier was found on the path to its product, so its rate is an upper limit.", "Its reaction energy is that of a lower form of the product, to which no way was calculated."]}}, "log10_rate_of_the_fastest_reaction_per_site_per_second": {"r²SCAN+rVV10": [4.2, 4.1, 4.1], "rev-vdW-DF2": [4.2, 4.1, 4.1], "optB88-vdW": [4.2, 4.1, 4.1], "spread": [0.0, 0.0, 0.0]}, "other_reactions": [{"equation": "MoF₆ → MoF₄* + F* + F*, in which further bonds part too", "doubts": ["Some of these results are doubtful; see the notes after them."], "r²SCAN+rVV10": {"top_eV": -3.38, "reaction_energy_eV": -6.08}, "notes_on_the_results": {"doubts": ["Bonds other than its own changed too, and the energies include that.", "Its reaction energy is that of a lower form of the product, to which no way was calculated."]}}]}, "AlN": {"cell": "1.00 nm², 144 atoms before the gas, 1×1 k-points and 570 eV", "doubts": ["Some of these results are doubtful; see the notes after them."], "whole_molecule": {"held_by": "1 bond between its Mo and the face's N and 8 hydrogen bonds between its F and the face's H", "shortest_distances_Å": {"its Mo to the face's N": 1.79, "its F to the face's H": 1.56}, "its_most_stretched_bond": "Mo–F, by 14%", "bader_charge_of_the_bound_molecule_e": -1.07, "binding_energy_eV": {"r²SCAN+rVV10": -1.55, "rev-vdW-DF2": -1.18, "optB88-vdW": -1.33, "HSE06-D3(BJ)": -1.6, "ωB97M-V": -1.51, "spread": "0.42 eV (27%)"}, "vibrations": "calculated", "desorption": {"log10_prefactor_per_second_at_400_C": 14.6, "log10_rate_constant_per_second": {"r²SCAN+rVV10": [1.1, 4.1, 6.0], "rev-vdW-DF2": [1.7, 4.6, 6.4], "optB88-vdW": [1.8, 4.6, 6.5], "HSE06-D3(BJ)": [-1.7, 1.9, 4.2], "spread": [3.5, 2.7, 2.3]}}}, "fastest_reaction_by_r²SCAN+rVV10_at_400_C": {"equation": "N–H* + MoF₆ → N–MoF₅* + HF", "doubts": ["Some of these results are doubtful; see the notes after them."], "sort": "exchange of its F with the face's N–H", "lengths_at_its_top_Å": {"N–H, parting": 1.1, "Mo–F, parting": 2.72, "Mo–N, forming": 1.8}, "earlier_saddle_on_the_way_to_the_bound_molecule_eV": {"r²SCAN+rVV10": -0.07, "rev-vdW-DF2": 0.24, "optB88-vdW": 0.08, "HSE06-D3(BJ)": 0.18, "spread": "0.31 eV"}, "barrier_eV": {"r²SCAN+rVV10": 0.5, "rev-vdW-DF2": 0.42, "optB88-vdW": 0.43, "HSE06-D3(BJ)": 0.38, "ωB97M-V": 0.52, "spread": "0.14 eV (28%)"}, "top_eV": {"r²SCAN+rVV10": -1.06, "rev-vdW-DF2": -0.76, "optB88-vdW": -0.9, "HSE06-D3(BJ)": -1.22, "ωB97M-V": -0.99, "spread": "0.46 eV (43%)"}, "reaction_energy_with_the_by_product_in_the_gas_eV": {"r²SCAN+rVV10": -0.94, "rev-vdW-DF2": -0.79, "optB88-vdW": -0.91, "HSE06-D3(BJ)": -1.32, "ωB97M-V": -1.13, "spread": "0.53 eV (56%)"}, "desorption_barrier_of_the_by_product_eV": {"r²SCAN+rVV10": 0.64, "rev-vdW-DF2": 0.56, "optB88-vdW": 0.6, "HSE06-D3(BJ)": 0.57, "ωB97M-V": 0.6, "spread": "0.08 eV (12%)"}, "vibrations": "calculated", "log10_prefactor_per_second_at_400_C": 13.4, "notes_on_the_results": {"doubts": ["Its path starts from a form in which a proton has moved. The one way there that DFT traced has a saddle above the rest of its path, at about -0.07 eV in r²SCAN+rVV10. The bound molecule lies behind that too, so it counts in the rate from the gas, but not in the barrier from there. Another way might be lower."]}}, "log10_rate_of_the_fastest_reaction_per_site_per_second": {"r²SCAN+rVV10": [-0.3, -0.4, -0.4], "rev-vdW-DF2": [-3.3, -2.7, -2.3], "optB88-vdW": [-1.7, -1.5, -1.3], "HSE06-D3(BJ)": [-2.7, -2.2, -1.9], "spread": [3.0, 2.3, 1.9]}, "notes_on_the_results": {"doubts": ["2 of the face's protons moved to, or well towards, another atom under the bound molecule. The binding includes that, and no barrier to it was searched for.", "D3's coefficients for Mo switch near these structures, by a step of about 0.09 eV for each such atom, so HSE06-D3(BJ)'s values are less sure."]}}}, "co_reactant_on_the_clean_surface": {"Mo(110)": {"cell": "1.12 nm², 64 atoms before the gas, 3×3 k-points and 510 eV", "whole_molecule": {"held_by": "2 bonds between its H and the face's Mo", "shortest_distances_Å": {"its H to the face's Mo": 1.88}, "its_most_stretched_bond": "H–H, by 17%", "bader_charge_of_the_bound_molecule_e": -0.17, "binding_energy_eV": {"r²SCAN+rVV10": -0.5, "rev-vdW-DF2": -0.4, "optB88-vdW": -0.35, "spread": "0.15 eV (30%)"}, "vibrations": "calculated", "desorption": {"log10_prefactor_per_second_at_400_C": 14.4, "log10_rate_constant_per_second": {"r²SCAN+rVV10": [10.2, 11.2, 11.7], "rev-vdW-DF2": [11.1, 11.9, 12.3], "optB88-vdW": [11.6, 12.3, 12.6], "spread": [1.4, 1.1, 0.9]}}}, "fastest_reaction_by_r²SCAN+rVV10_at_400_C": {"equation": "H₂ → H* + H*", "doubts": ["Some of these results are doubtful; see the notes after them."], "sort": "scission of its H–H bond", "lengths_at_its_top_Å": {"H–H, parting": 1.06}, "bader_charge_of_the_gas's_atoms_at_its_end_e": -0.98, "barrier_eV": {"r²SCAN+rVV10": 0.05, "rev-vdW-DF2": 0.07, "optB88-vdW": 0.08, "spread": "0.03 eV"}, "top_eV": {"r²SCAN+rVV10": -0.45, "rev-vdW-DF2": -0.34, "optB88-vdW": -0.27, "spread": "0.18 eV (40%)"}, "reaction_energy_eV": {"r²SCAN+rVV10": -1.62, "rev-vdW-DF2": -1.41, "optB88-vdW": -1.33, "spread": "0.29 eV (18%)"}, "vibrations": "calculated", "log10_prefactor_per_second_at_400_C": 13.0, "notes_on_the_results": {"doubts": ["By r²SCAN+rVV10 at 400 °C its H could return within a second, so its rate holds only if that H is carried off."]}}, "log10_rate_of_the_fastest_reaction_per_site_per_second": {"r²SCAN+rVV10": [6.2, 6.2, 6.1], "rev-vdW-DF2": [6.2, 6.1, 6.0], "optB88-vdW": [6.2, 6.0, 5.9], "spread": [0.0, 0.2, 0.2]}}}, "co_reactant_on_what_the_precursor_leaves_at_250_C": {"AlN": {"the_fragment": "It's the product of N–H* + MoF₆ → N–MoF₅* + HF. The fragment is taken as given. By r²SCAN+rVV10 at 250 °C and 10 Pa it forms at 10^-0.3 s⁻¹ for each site. That first reaction has doubts of its own. An atom that is called the face's may be the fragment's.", "cell": "1.00 nm², 149 atoms before the gas, 1×1 k-points and 570 eV", "whole_molecule": {"held_by": "no bond or hydrogen bond, going by distances", "shortest_distances_Å": {"its H to the face's F": 2.53}, "bader_charge_of_the_bound_molecule_e": 0.01, "binding_energy_eV": {"r²SCAN+rVV10": -0.09, "rev-vdW-DF2": -0.09, "optB88-vdW": -0.11, "HSE06-D3(BJ)": -0.11, "ωB97M-V": -0.11, "spread": "0.02 eV"}, "vibrations": "calculated", "desorption": {"log10_prefactor_per_second_at_400_C": 12.9, "log10_rate_constant_per_second": {"r²SCAN+rVV10": ["at once", 13.1, 13.0], "rev-vdW-DF2": ["at once", 13.1, 13.0], "optB88-vdW": [12.9, 12.9, 12.9], "HSE06-D3(BJ)": [13.0, 13.0, 12.9], "ωB97M-V": [13.0, 13.0, 12.9], "spread": [null, 0.2, 0.1]}}}, "fastest_reaction_by_r²SCAN+rVV10_at_400_C": {"equation": "MoF₅* + H₂ → MoHF₄* + HF", "doubts": ["Some of these results are doubtful; see the notes after them."], "sort": "transfer of its hydrogen to the fragment's F", "lengths_at_its_top_Å": {"H–H, parting": 0.89, "Mo–F, parting": 2.0, "Mo–H, forming": 1.91}, "barrier_eV": {"r²SCAN+rVV10": 1.23, "rev-vdW-DF2": 1.28, "optB88-vdW": 1.36, "HSE06-D3(BJ)": 1.38, "ωB97M-V": 1.54, "spread": "0.31 eV (25%)"}, "top_eV": {"r²SCAN+rVV10": 1.14, "rev-vdW-DF2": 1.2, "optB88-vdW": 1.25, "HSE06-D3(BJ)": 1.27, "ωB97M-V": 1.44, "spread": "0.30 eV (26%)"}, "reaction_energy_with_the_by_product_in_the_gas_eV": {"r²SCAN+rVV10": 1.06, "rev-vdW-DF2": 1.02, "optB88-vdW": 1.11, "HSE06-D3(BJ)": 0.66, "ωB97M-V": 0.76, "spread": "0.45 eV (42%)"}, "desorption_barrier_of_the_by_product_eV": {"r²SCAN+rVV10": 0.28, "rev-vdW-DF2": 0.23, "optB88-vdW": 0.24, "HSE06-D3(BJ)": 0.14, "ωB97M-V": 0.01, "spread": "0.27 eV (96%)"}, "vibrations": "calculated", "log10_prefactor_per_second_at_400_C": 9.4, "notes_on_the_results": {"doubts": ["Another proposed path, which might be lower, came to nothing in DFT.", "At its path's end the HF has given its proton to another atom, so its desorption energy includes its forming again."]}}, "log10_rate_of_the_fastest_reaction_per_site_per_second": {"r²SCAN+rVV10": [-9.0, -6.4, -4.8], "rev-vdW-DF2": [-9.5, -6.8, -5.1], "optB88-vdW": [-10.0, -7.2, -5.5], "HSE06-D3(BJ)": [-10.2, -7.4, -5.6], "ωB97M-V": [-11.8, -8.6, -6.6], "spread": [2.8, 2.2, 1.8]}}}, "comparison": {"about": "These are calculated steps on ideal slabs, and no forecast of whether or where a film grows, even where the methods agree. A rule that we built on such steps called 22 of 50 published cases of selective deposition rightly (44%), where always saying “no selectivity” gets 25. What follows comes from the same states as the rates above. The precursor's uptake is how often an empty site gains it for at least a second. Where the bound molecule stays that long, every collision is assumed to count, less any that a calculated saddle before that state turns back. Otherwise it's the collisions times the chance of its likeliest reaction that leaves its central atom there. It has a range where a product can fall back or carry that atom off, or where the whole molecule, if it ignored its neighbours, would fill most sites but leaves within a second, as the further step that uses that state up takes a second or no time. Where r²SCAN+rVV10 has a by-product leave within that second, its calculated exit is the further step, and gives no range.", "log10_of_the_precursor's_uptake_on_Mo(110)_over_that_on_AlN": {"r²SCAN+rVV10": [4.5, 4.5, 4.5], "rev-vdW-DF2": [7.5, 6.9, 6.4], "optB88-vdW": [5.9, 5.6, 5.4], "spread": [3.0, 2.4, 1.9]}, "at_400_C": "By r²SCAN+rVV10, on Mo(110) the precursor binds by 3.4 eV and stays, and is assumed to be taken up at every collision, which is an upper limit, as any barrier on its way in is left out. On AlN the precursor is taken up by reacting (N–H* + MoF₆ → N–MoF₅* + HF), at about 10^0 s⁻¹. On AlN that reaction may have an easier way than the one that is given, so the rate may be too low. Its calculated uptake is at least tenfold faster on Mo(110) by all 3 methods."}, "run_times": {"about": "Measured hours of all the calculations that this pair draws on, most of which other records share. A card is a GPU.", "programs": ["dft", "dft", "PET-MAD-S 1.6.0", "simple-dftd3 1.7"], "r²SCAN+rVV10": {"core_hours": 1068.4}, "rev-vdW-DF2": {"core_hours": 45.28}, "optB88-vdW": {"core_hours": 60.97}, "HSE06-D3(BJ)": {"core_hours": 13.73, "card_hours": 0.03}, "ωB97M-V": {"core_hours": 30.57, "card_hours": 0.06}, "searches, and other runs": {"core_hours": 123.53, "card_hours": 0.1}}}